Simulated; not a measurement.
{"material": "amorphous Sb₄₆As₂₁Se₃₃", "nominal_atomic_percent": {"As": 21.0, "Sb": 46.0, "Se": 33.0}, "how_its_cells_were_made": "A learned potential (a NEP) cooled 6 melts of about 100 atoms (starting temperature 1200 K) at 0.7 to 2.1 K/ps, under 0.3 GPa, and another, PET-MAD, annealed them. VASP, in r²SCAN+rVV10 without spin, then relaxed each glass's atoms and volume at 0 K. The melts were cooled under a load, which was chosen to bring six trial glasses near their measured densities. So fast a quench leaves more disorder than a real glass has, and the composition may really crystallise or unmix.", "cell": "Number 4 of 6. One cell's values scatter about the glass's.", "atoms_in_the_cell": {"As": 21, "Sb": 47, "Se": 34}, "structure": {"method": "A learned potential's quench, last relaxed in r²SCAN+rVV10 by our DFT code.", "cubic_cell_side_angstrom": 14.387, "positions_angstrom": {"As": [[7.22, 8.61, 8.51], [13.59, 5.42, 3.25], [2.72, 9.6, 3.06], [2.26, 7.35, 2.29], [1.09, 6.57, 4.36], [9.32, 3.44, 8.89], [7.49, 1.67, 1.91], [9.48, 12.6, 2.02], [6.92, 0.14, 0.03], [4.11, 8.48, 14.19], [2.57, 0.99, 10.17], [11.78, 1.08, 11.69], [11.73, 4.09, 9.17], [10.88, 9.96, 8.95], [0.68, 2.42, 10.98], [12.65, 8.4, 9.62], [3.23, 1.33, 13.93], [5.35, 1.31, 3.15], [9.49, 6.86, 11.25], [5.06, 9.44, 9.37], [10.98, 2.46, 1.3]], "Sb": [[12.49, 6.18, 7.39], [2.75, 3.08, 1.54], [9.07, 11.36, 5.9], [2.71, 11.2, 0.94], [12.36, 13.7, 8.4], [6.0, 9.65, 12.57], [9.56, 14.33, 7.98], [6.24, 10.01, 3.07], [4.45, 10.94, 7.16], [12.57, 4.03, 5.33], [13.35, 1.96, 8.98], [7.86, 6.58, 4.97], [9.24, 4.56, 1.04], [11.94, 7.61, 12.15], [2.93, 11.31, 10.84], [4.59, 5.87, 13.53], [0.82, 5.2, 10.83], [5.65, 0.67, 10.73], [13.79, 0.74, 13.42], [11.61, 1.24, 3.58], [8.9, 0.22, 3.67], [5.69, 2.23, 13.2], [2.53, 13.0, 8.5], [2.09, 0.12, 3.92], [8.6, 0.78, 10.62], [0.31, 10.76, 13.79], [0.38, 7.13, 0.41], [6.53, 6.14, 9.23], [9.88, 1.06, 13.62], [1.86, 8.54, 12.71], [4.5, 14.04, 1.19], [12.05, 12.85, 2.76], [6.0, 13.4, 4.37], [8.81, 9.35, 10.56], [13.29, 3.28, 0.33], [0.33, 10.58, 3.87], [3.16, 7.58, 8.76], [11.64, 7.31, 3.25], [10.1, 8.75, 6.7], [9.38, 8.76, 0.39], [0.31, 11.13, 7.78], [6.28, 0.51, 6.81], [11.74, 12.84, 11.13], [3.37, 2.92, 8.43], [1.9, 4.84, 13.79], [4.6, 5.98, 3.63], [0.5, 2.64, 6.58]], "Se": [[6.16, 12.79, 8.31], [7.07, 7.59, 2.51], [12.0, 13.46, 0.13], [12.53, 8.6, 5.7], [6.06, 9.34, 5.58], [5.33, 4.7, 1.46], [3.49, 5.69, 10.71], [9.01, 3.53, 13.02], [0.9, 12.81, 2.21], [8.12, 7.02, 13.23], [4.74, 6.1, 7.29], [12.29, 4.64, 11.36], [9.11, 12.65, 10.99], [2.52, 4.61, 4.58], [8.68, 5.52, 7.85], [10.96, 9.89, 13.05], [0.17, 0.07, 5.68], [13.3, 9.47, 2.03], [3.89, 1.44, 6.35], [0.52, 5.44, 8.03], [9.99, 5.29, 4.23], [5.89, 2.81, 9.24], [1.21, 12.71, 12.2], [9.82, 2.3, 6.84], [6.41, 4.43, 4.83], [0.29, 2.12, 2.19], [11.22, 6.21, 0.61], [14.22, 10.16, 10.2], [1.93, 9.47, 6.61], [11.36, 12.42, 5.6], [7.48, 10.68, 0.06], [4.98, 12.08, 12.29], [8.95, 10.6, 3.35], [3.54, 12.46, 4.67]]}}, "density": {"method": "The volume that VASP's r²SCAN+rVV10 gave after the learned potential's quench.", "known_error": "It was about 4% under the measured density in 32 chalcogenide glasses and films.", "g_per_cm3": 5.57}, "thermal_conductivity": {"method": "Calculated by the harmonic theory of Allen and Feldman, in r²SCAN+rVV10 without spin, by our plane-wave PAW DFT code. That relaxed the cell's atoms again at its volume, to 0.003 eV/Å, and found its force constants by perturbation theory, at 300 eV and Γ. They were interpolated to 4×4×4 wavevectors, with the long-ranged forces of the Born charges. A mode's diffusivity sums its couplings to the others by the heat flux, and we gave that sum's delta function a Gaussian's standard deviation of 0.33 meV, which is four spacings of the lower half of the modes. The modes have Bose–Einstein statistics, and the structure is frozen at every temperature. Anharmonicity, the long free paths of sound waves, any electrons' heat and a film's interfaces are left out.", "known_error": "It usually reads low, and it failed its check on changes. For about 35 chalcogenide glasses and films at room temperature, it gave a median of about 0.75 of the measured value, and 0.6 to 1.15 for eight in ten. Most bulk selenides read about 0.7, as did Ge₂Sb₂Te₅, the best-measured film, while one laboratory's films and two Te-rich glasses mostly read high. It followed the changes among bulk Ge–Ga–Se glasses, but among like tellurides it did worse than assuming none. Other temperatures are unchecked, and many such glasses soften or crystallise below 600 K.", "cautions": ["Some of these results are doubtful; see the notes after them."], "at_300_k_w_per_m_k": 0.172, "along_x_y_and_z_at_300_k_w_per_m_k": [0.175, 0.162, 0.18], "by_temperature_w_per_m_k": {"100 K": 0.158, "150 K": 0.167, "200 K": 0.17, "250 K": 0.172, "300 K": 0.172, "400 K": 0.173, "500 K": 0.174, "600 K": 0.174}, "notes_on_the_results": {"cautions": ["In this cell, some interpolated modes away from Γ are imaginary, and are left out."]}}, "dielectric_response": {"method": "Perturbation theory in r²SCAN+rVV10 by our DFT code, on one shifted k-point, with the ions' part from the harmonic modes at Γ. One soft mode can dominate that part in a cell.", "known_error": "These weren't checked against measurements, and defect levels in a quenched cell's gap can inflate them. In 99 chalcogenide cells the electronic constant was a median 6% above that of a method in VASP, and the static one 9%. In this cell, the program warned that the k-points may be too few for this response.", "electronic_dielectric_constant": 17.4, "static_dielectric_constant": 40.4, "mean_born_charges_e": {"As": -0.43, "Sb": 2.07, "Se": -2.59}}, "notes_on_the_results": {"remarks": ["1 of the 6 melts showed Bragg peaks at first, and ended amorphous only when cooled again, faster."]}, "run_times": ["r²SCAN+rVV10 relaxation, perturbation theory with a field and Allen–Feldman sums in our DFT code (102 atoms): 1,317 s on 16 vCPUs (AMD EPYC)."]}